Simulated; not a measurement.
{"conductor": "TiN (rock salt)", "space_group": "Fm-3m (225)", "shape": "a free-standing wire along [100]", "atoms_in_the_bare_cut's_repeat": "Ti45N45", "nominal_diameter_nm_at_r²SCAN's_lattice": 1.6, "series": ["The wires of TiN (rock salt) along [100]"], "about": "The ballistic conductance counts the channels that are open along the current, with the atoms at rest. It's the most that this perfect periodic structure could pass, with ideal contacts, and isn't a resistivity: a real line conducts far less once it's longer than a mean free path, and roughness can scatter its surface's states most.", "method": "Plane-wave PAW DFT in VASP, in r²SCAN, PBEsol and RPBE, at 450 eV, with the datasets N and Ti_pv, about 11 Å of vacuum and no dipole correction. The structure is r²SCAN's, and in PBEsol and RPBE it's scaled evenly to that method's own bulk volume, without being relaxed again. The self-consistent run, which gives the work function, has a Gaussian smearing of 0.06 eV, and k-points that span 60 Å or more. In its fixed potential we took the bands and their slopes at 45 k-points in r²SCAN, on a mesh that is 3 times as fine near the Fermi level. Our own script then continued each level linearly across its cell of that mesh, found the chemical potential at 300 K, and averaged the number of open channels over the electrons' energies. The bulk's values are calculated likewise, along the same direction. The nominal diameter and cross-section are those of a cylinder that holds the conductor's atoms at the bulk's mean volume for an atom. The excess energy is at 0 K, over as much of the bulk crystal as its atoms make. 1 fΩ m² is 10⁻¹⁵ Ω m², and one quantum is 77.5 µS.", "structure_found_by": "Of the round cuts of about this diameter through the crystal, we took the one that breaks the fewest bonds for its girth and keeps near the formula, by a count of bonds and not by DFT. It keeps r²SCAN's bulk lattice along its axis, in the shortest repeat. PBEsol relaxed all its atoms, both as cut and from a shaken start with no symmetry. The shaken one ended no lower, to within 21 meV, so r²SCAN then relaxed the other. Longer repeats and other packings weren't searched, so it needn't be the lowest form, and a real wire might reconstruct or break up. r²SCAN's relaxation has 0.1 eV of smearing, and k-points that span 40 Å or more. With those it also tried a start with parallel moments and one with mixed signs. No moment of 0.1 μB stayed that lowers the cell by 3 meV, so the final runs start with no spin.", "tests": "Our sums gave free electrons' exact conductance within 1% in one, two and three dimensions, but they can miscount at a node or a small gap, usually upwards, unless the mesh there is very fine. Several metals' bulk conductances are within about 1% of those that a second code, our DFT code, gave by another method, and CoSi's and CuAl2's within 3%. A finer mesh moved most tested bulks' by at most about 1%. In six wires, of Cu, Ru, Mo, NiAl, CoSi and NbAs, a cutoff of 600 eV, 5 Å more vacuum or denser k-points in the self-consistent run moved r²SCAN's conductance by at most 1.3%, its excess energy by 0.2% and its work function by 0.09 eV (2%). Two other settings matter more. ", "lab_check": "The conductance hasn't been checked against measurements. The work functions missed our check, on 24 clean faces of ten elements, in films of 1.5 nm or more, against Derry, Kern and Worth's recommended values (as arXiv:1902.07811 quotes them). On average r²SCAN's were 0.28 eV (5.9%) off, PBEsol's 0.20 eV (4.2%) and RPBE's 0.41 eV (8.7%), mostly too low, where our mark was 5%. Their changes between faces were 38 to 43% off, against a mark of 35%, though about 89% had the right sign.", "results": {"r²SCAN": {"ballistic_conductance_along": {"[100]": {"in_quanta_of_2e2_over_h": 26.8, "per_area_of_the_cross_section_per_fOhm_m2": 1.03, "the_bulk's_per_fOhm_m2": 1.13, "over_the_bulk's": 0.915, "quanta_with_the_chemical_potential_shifted_by_eV": {"-0.2": 21.4, "-0.1": 24.7, "+0.1": 27.4, "+0.2": 26.6}, "conductivity_over_the_bulk's_if_all_states_had_one_lifetime": 0.656}}, "density_of_states_at_the_chemical_potential_per_eV_and_atom_of_the_conductor": 0.479, "the_bulk's_density_of_states": 0.409, "work_function_eV": 2.73, "excess_energy_eV_per_atom": 0.291, "excess_energy_per_nominal_surface_J_m2": 1.97}, "PBEsol": {"lengths_scaled_by": 0.9933, "ballistic_conductance_along": {"[100]": {"in_quanta_of_2e2_over_h": 26.8, "per_area_of_the_cross_section_per_fOhm_m2": 1.04, "the_bulk's_per_fOhm_m2": 1.13, "over_the_bulk's": 0.92, "quanta_with_the_chemical_potential_shifted_by_eV": {"-0.2": 21.4, "-0.1": 24.6, "+0.1": 27.5, "+0.2": 26.8}, "conductivity_over_the_bulk's_if_all_states_had_one_lifetime": 0.654}}, "density_of_states_at_the_chemical_potential_per_eV_and_atom_of_the_conductor": 0.46, "the_bulk's_density_of_states": 0.404, "work_function_eV": 2.88, "excess_energy_eV_per_atom": 0.29, "excess_energy_per_nominal_surface_J_m2": 1.99}, "RPBE": {"lengths_scaled_by": 1.0095, "ballistic_conductance_along": {"[100]": {"in_quanta_of_2e2_over_h": 26.9, "per_area_of_the_cross_section_per_fOhm_m2": 1.01, "the_bulk's_per_fOhm_m2": 1.1, "over_the_bulk's": 0.921, "quanta_with_the_chemical_potential_shifted_by_eV": {"-0.2": 21.3, "-0.1": 24.2, "+0.1": 27.5, "+0.2": 26.8}, "conductivity_over_the_bulk's_if_all_states_had_one_lifetime": 0.663}}, "density_of_states_at_the_chemical_potential_per_eV_and_atom_of_the_conductor": 0.517, "the_bulk's_density_of_states": 0.44, "work_function_eV": 2.7, "excess_energy_eV_per_atom": 0.215, "excess_energy_per_nominal_surface_J_m2": 1.43}}, "agreement_on_the_conductance_per_area": {"[100]": {"range_across_methods_as_percent_of_their_mean": 3, "it_is": "below the bulk's in every method"}}, "inside_the_wire": {"about": "In r²SCAN. The shares of the conductance along [100] weigh each state by its projections on the atoms' spheres, which favour d orbitals.", "a_bond_joins_atoms_of_the_ideal_cut_within_A": 2.54, "percent_of_the_bulk's_bonds_lost": 10, "mean_change_in_a_bond's_length_percent": -0.5, "widest_distance_across_between_nuclei_A": 15.3, "percent_of_atoms_that_lost_a_bond": 44, "percent_of_the_conductance_on_those": 45}, "structure_in_r²SCAN": {"repeat_A": [[4.2346, 0.0, 0.0]], "currents'_directions": {"[100]": [1.0, 0.0, 0.0]}, "atoms_A": [["Ti", 0.0, 6.575, 11.388], ["N", 2.117, 6.575, 11.388], ["Ti", 2.117, 8.106, 9.858], ["Ti", 2.118, 8.106, 12.918], ["Ti", 2.117, 5.044, 9.858], ["Ti", 2.118, 5.044, 12.918], ["N", 0.0, 8.054, 9.909], ["N", 0.0, 8.055, 12.867], ["N", 0.0, 5.095, 9.909], ["N", 0.0, 5.096, 12.867], ["Ti", 0.0, 9.593, 11.388], ["Ti", -0.001, 6.575, 8.371], ["Ti", 0.001, 6.575, 14.405], ["Ti", 0.0, 3.557, 11.388], ["N", 2.117, 9.549, 11.388], ["N", 2.117, 6.575, 8.415], ["N", 2.118, 6.575, 14.361], ["N", 2.118, 3.601, 11.388], ["Ti", -0.001, 9.532, 8.432], ["Ti", 0.0, 9.533, 14.345], ["Ti", 0.0, 3.617, 8.432], ["Ti", 0.001, 3.618, 14.345], ["N", 2.116, 9.568, 8.394], ["N", 2.118, 9.568, 14.382], ["N", 2.117, 3.582, 8.395], ["N", 2.118, 3.582, 14.382], ["Ti", 2.116, 11.079, 9.935], ["Ti", 2.116, 8.026, 6.883], ["Ti", 2.117, 11.079, 12.841], ["Ti", 2.116, 5.124, 6.883], ["Ti", 2.118, 8.026, 15.893], ["Ti", 2.117, 2.071, 9.936], ["Ti", 2.119, 5.124, 15.893], ["Ti", 2.118, 2.071, 12.841], ["N", -0.001, 11.091, 9.904], ["N", -0.001, 8.059, 6.872], ["N", 0.0, 11.092, 12.871], ["N", -0.001, 5.091, 6.872], ["N", 0.001, 8.059, 15.905], ["N", 0.0, 2.058, 9.905], ["N", 0.001, 5.091, 15.905], ["N", 0.001, 2.059, 12.872], ["Ti", -0.001, 12.784, 11.388], ["Ti", -0.001, 6.575, 5.18], ["Ti", 0.001, 6.575, 17.596], ["Ti", 0.001, 0.366, 11.388], ["N", 2.117, 12.662, 11.388], ["N", 2.116, 6.575, 5.301], ["N", 2.119, 6.575, 17.475], ["N", 2.118, 0.488, 11.389], ["Ti", 2.116, 10.966, 6.997], ["Ti", 2.118, 10.966, 15.78], ["Ti", 2.117, 2.184, 6.997], ["Ti", 2.119, 2.184, 15.78], ["N", -0.001, 11.11, 6.852], ["N", 0.001, 11.111, 15.924], ["N", -0.001, 2.039, 6.852], ["N", 0.001, 2.04, 15.925], ["Ti", -0.001, 12.418, 8.424], ["Ti", -0.002, 9.539, 5.545], ["Ti", 0.002, 3.611, 17.231], ["Ti", 0.001, 0.732, 14.352], ["N", 2.116, 12.575, 8.322], ["N", 2.116, 9.639, 5.388], ["N", 2.119, 3.511, 17.388], ["N", 2.119, 0.575, 14.454], ["Ti", 0.0, 12.418, 14.352], ["Ti", -0.001, 3.611, 5.545], ["Ti", 0.001, 9.539, 17.231], ["Ti", 0.0, 0.732, 8.425], ["N", 2.117, 12.575, 14.453], ["N", 2.116, 3.511, 5.389], ["N", 2.118, 9.639, 17.388], ["N", 2.117, 0.574, 8.323], ["Ti", 2.116, 13.853, 9.749], ["Ti", 2.115, 8.212, 4.11], ["Ti", 2.117, 13.853, 13.026], ["Ti", 2.116, 4.937, 4.11], ["Ti", 2.119, 8.213, 18.666], ["Ti", 2.118, -0.703, 9.75], ["Ti", 2.119, 4.938, 18.666], ["Ti", 2.119, -0.703, 13.027], ["N", -0.001, 14.029, 9.734], ["N", -0.002, 8.229, 3.934], ["N", 0.0, 14.029, 13.041], ["N", -0.001, 4.921, 3.934], ["N", 0.001, 8.229, 18.842], ["N", 0.0, -0.879, 9.735], ["N", 0.002, 4.921, 18.842], ["N", 0.001, -0.879, 13.042]]}, "run_times": ["r²SCAN relaxation of a bulk crystal, in VASP, 2 runs (2 atoms): 19 to 41 s each on 16 vCPUs (AMD EPYC).", "r²SCAN bands of a bulk crystal, in VASP (2 atoms): 343 s on 16 vCPUs (Intel Xeon).", "PBEsol relaxation of a bulk crystal, in VASP, 2 runs (2 atoms): 12 to 13 s each on 16 vCPUs (AMD EPYC, Intel Xeon).", "PBEsol bands of a bulk crystal, in VASP (2 atoms): 87 s on 16 vCPUs (Intel Xeon).", "RPBE relaxation of a bulk crystal, in VASP, 2 runs (2 atoms): 11 to 15 s each on 16 vCPUs (AMD EPYC, Intel Xeon).", "RPBE bands of a bulk crystal, in VASP (2 atoms): 105 s on 16 vCPUs (Intel Xeon).", "PBEsol relaxation of a wire, in VASP, 2 runs (90 atoms): 7,318 to 8,806 s each on 32 vCPUs (AMD EPYC, Intel Xeon).", "r²SCAN relaxation of a wire, in VASP (90 atoms): 18,192 s on 32 vCPUs (Intel Xeon).", "r²SCAN single point of a wire, in VASP, 2 runs (90 atoms): 4,982 to 8,817 s each on 32 vCPUs (AMD EPYC, Intel Xeon).", "r²SCAN bands of a wire, in VASP (90 atoms): 13,118 s on 32 vCPUs (AMD EPYC).", "r²SCAN single point of a bulk crystal, in VASP (2 atoms): 59 s on 16 vCPUs (AMD EPYC).", "PBEsol bands of a wire, in VASP (90 atoms): 13,640 s on 32 vCPUs (AMD EPYC).", "PBEsol single point of a bulk crystal, in VASP (2 atoms): 29 s on 16 vCPUs (Intel Xeon).", "RPBE bands of a wire, in VASP (90 atoms): 17,280 s on 32 vCPUs (AMD EPYC).", "RPBE single point of a bulk crystal, in VASP (2 atoms): 34 s on 16 vCPUs (Intel Xeon)."]}